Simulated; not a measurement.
{"step": "Ru(CH3C(CH2)CH3)Cl3* → RuCl3* + CH3C(CH2)CH3*", "face": "RuAl(110)", "about": "Part of a network of reactions for the thermal atomic layer deposition of RuAl on itself. The slab was cut from the crystal at rev-vdW-DF2's lattice (a = 2.993 Å), and is 6.3 Å thick, with its lowest 50% of atoms held and Al and Ru outermost. In rev-vdW-DF2 its surface energy is 42% above that of the lowest face that was tried, (100), at chemical potentials midway between those of the film's equilibria with its two neighbouring solids. In rev-vdW-DF2's tests of this slab with Cl, CO and an adatom, a finer k-mesh than the energies' moved an energy of adsorption by up to 0.007 eV (0.4%), a wider cell (where the site was the same) by 0.01 eV (0.6%), and more held layers by 0.05 eV (2.7%), where the percentages are of those energies' mean size. The clean slab has no moment in rev-vdW-DF2, but r²SCAN+rVV10 has a magnetic state that is 1 meV an atom lower, which isn't used.", "method": "Plane-wave PAW DFT in our DFT code. rev-vdW-DF2 made the structures and vibrations, from starts that learned potentials proposed, and r²SCAN+rVV10, optB88-vdW and RPBE are single points on those structures. optB88-vdW is close kin to rev-vdW-DF2, so their agreement shows little, and RPBE has no dispersion, so it binds large fragments too weakly. A star marks what is adsorbed. Each fragment is alone in its cell on a clean face, where a film that grows is crowded and rough. Energies are electronic, with no zero-point energy unless they say so. The slab is Al32Ru32, with its lowest 32 atoms held, in a cell of 1.01 nm² by 22.5 Å, with a dipole correction. Its k-mesh is 2×2 shifted for structures and 3×3 for energies, which are extrapolated from a Gaussian smearing of 0.2 eV. Each energy had a search for lower electronic states. rev-vdW-DF2's also tested for a magnet, and the other methods have spin only where it found one. Wavenumbers are with the slab held still, so by the reduced mass the stretch of a bond to one of its atoms is too low, by up to about half where that atom is much the lighter. Reactants and products are each at their lowest found, and apart, from runs that aren't among those timed here. Atoms count as bonded within 1.22 times the sum of their covalent radii plus 0.1 Å, and hollows of different stacking aren't told apart.", "search": "The learned potential PET-MAD began 32 scans, and refined the lowest, which it also tried at 24 other places. Another learned potential climbed from 32 copies of the lowest tops. A second search began from a low pose of Ru(CH3C(CH2)CH3)Cl3* that DFT had relaxed. DFT tried 4 of the lowest paths, and a lower one may exist. Moves between sites and conformers are taken to be faster than the step. One calculator jumped between all these structures, which is the likely cause of any warning on its trajectory's energy.", "known_errors": ["Against 15 barriers of small molecules on Ru, Rh, Ir and NiAl, derived from measurements (three are those of functionals that match molecular beams, one of them RPBE), the mean absolute error was 0.41 eV (46% of the mean size) in rev-vdW-DF2, 0.50 (55%) in r²SCAN+rVV10, 0.35 (39%) in optB88-vdW and 0.16 (18%) in RPBE. On average rev-vdW-DF2 put the 7 from the gas 0.56 eV (77%) too low, the 5 splittings on the surface 0.29 eV (31%) too low and the 3 recombinations 0.28 eV (22%) too high. In rev-vdW-DF2, 29 differences between them of over 0.2 eV (0.87 on average) were 58% off, and 86% had the right sign. So rev-vdW-DF2 missed our pass mark (0.2 eV and 25%, with differences under 50% off and 85% right in sign). RPBE met it. Trends between faces are barely tested. No measured case had a halogen, a precursor or a large ligand, or was on Mo or a silicide.", "In all 26 whole reactions that were checked against tabulated enthalpies (of metal halides, carbonyls and RuO₄), all four methods put the way from the gaseous precursor to the film too far uphill, by a mean 1.6 to 1.9 eV a molecule (47% to 57% of the mean size). Their spread doesn't show this error, and how it's shared among the steps is unknown.", "A random 162 steps were searched again on PET-MAD alone, about three times as hard and from another seed. In rev-vdW-DF2 its top was over 0.1 eV lower (about 14% of a typical barrier) in 24, and that much higher in 11. Only 10 of the lower ones were converged saddles that lead to the products, and those were at most 0.5 eV lower.", "As a test of the program alone, VASP made r²SCAN+rVV10 single points on the same structures for 1099 steps of smaller fragments without spin. Its barriers differed from our DFT code's by a mean 0.004 eV (0.6% of their mean size), and by at most 0.03."], "outcome": "The top is a saddle that was converged on DFT's forces, with a negative curvature along its mode. DFT relaxations from its two sides gave the structures before and after it. Those could stop at 0.05 eV/Å, so either may be a shelf and no true minimum.", "top_above_the_reactants_eV": {"rev-vdW-DF2": 0.44, "r²SCAN+rVV10": 0.52, "optB88-vdW": 0.41, "RPBE": 0.31, "range": "0.21 eV, 50% of their mean size (0.11 eV without RPBE)"}, "reaction_energy_eV": {"rev-vdW-DF2": 0.1, "r²SCAN+rVV10": 0.15, "optB88-vdW": 0.19, "RPBE": -0.02, "range": "0.21 eV, 183% of their mean size (0.09 eV without RPBE)", "signs": "too near zero to tell"}, "rates": {"about": "By transition-state theory, at kT/h over the highest in free energy of the top and the two sides, with no tunnelling, diffusion or count of equivalent paths. Where two fragments meet, a constant is per site, and is to be multiplied by both coverages. The adsorbate's atoms vibrate harmonically on a rigid slab, with imaginary modes and those under 50 cm⁻¹ raised to that, which understates the entropy of what is loosely bound.", "°C": [200, 300, 400], "forward": {"rev-vdW-DF2_zero_point_change_to_the_top_eV": -0.07, "rev-vdW-DF2_prefactor_over_the_top_at_300_°C_per_s": "2.4e+13", "log10_rate_constant_per_s": {"rev-vdW-DF2": [9.4, 10.1, 10.7], "r²SCAN+rVV10": [8.5, 9.4, 10.1], "optB88-vdW": [9.7, 10.4, 10.9], "RPBE": [10.7, 11.2, 11.6], "range": [2.2, 1.8, 1.5], "range_without_RPBE": [1.2, 1.0, 0.8]}}, "backward": {"rev-vdW-DF2_zero_point_change_to_the_top_eV": -0.06, "rev-vdW-DF2_prefactor_over_the_top_at_300_°C_per_s": "2.4e+12", "log10_rate_constant_per_s": {"rev-vdW-DF2": [9.3, 9.9, 10.3], "r²SCAN+rVV10": [9.0, 9.6, 10.0], "optB88-vdW": [10.6, 10.9, 11.2], "RPBE": [9.4, 10.0, 10.3], "range": [1.6, 1.3, 1.2], "range_without_RPBE": [1.6, 1.3, 1.2]}}}, "in_rev-vdW-DF2": {"apart": {"Ru(CH3C(CH2)CH3)Cl3*": "Ru to 1 Al and 2 Ru; C to 1 Ru (×2); Cl to 1 Ru (×3)", "RuCl3*": "Ru to 2 Al and 2 Ru; Cl to 1 Ru; Cl to 2 Ru (×2)", "CH3C(CH2)CH3*": "C to 1 Al and 2 Ru; C to 1 Ru"}, "along_the_path": {"before": {"eV_against_the_top_on_the_structures_mesh": -0.14, "parting_Ru1–C2_Å": 2.47, "bonded": "Ru to 1 Al and 2 Ru; C to 1 Ru (×2); Cl to 1 Ru (×3)"}, "top": {"eV_against_the_top_on_the_structures_mesh": 0.0, "parting_Ru1–C2_Å": 3.02, "bonded": "Ru to 1 Al and 2 Ru; C to 2 Ru; C to 1 Ru; Cl to 1 Ru (×3)"}, "after": {"eV_against_the_top_on_the_structures_mesh": -0.49, "parting_Ru1–C2_Å": 4.56, "bonded": "Ru to 1 Al and 3 Ru; C to 1 Al and 2 Ru; C to 1 Ru; Cl to 1 Ru (×3)"}}, "at_the_top": {"bonds_to_the_slab_Å": {"Ru1–Al(s)": [2.31], "Ru1–Ru(s)": [3.0, 3.13], "C2–Ru(s)": [2.13, 2.54], "C5–Ru(s)": [2.2], "Cl14–Ru(s)": [2.41], "Cl15–Ru(s)": [2.38], "Cl16–Ru(s)": [2.43]}, "own_bonds_Å": {"Ru1–H3": 1.99, "C2–H3": 1.19, "C2–C5": 1.47, "C5–C6": 1.52, "C5–C10": 1.52, "Ru1–Cl14": 2.35, "Ru1–Cl15": 2.36, "Ru1–Cl16": 2.38}, "bader_charge_e": -1.55, "bader_charges_e": {"Ru1": 0.09, "C2": -0.26, "C5": -0.09, "C6": 0.02, "C10": 0.02, "Cl14": -0.46, "Cl15": -0.46, "Cl16": -0.45}, "work_function_eV": {"clean": 4.91, "with_it": 4.83}, "d_band_centre_of_the_bonded_atoms_when_clean_eV": -0.83, "largest_move_of_a_slab_atom_Å": 0.3, "wavenumbers_cm-1": "105i 46 49 65 89 121 125 158 164 184 201 204 213 222 249 253 272 280 299 308 394 414 468 622 762 912 940 956 985 1005 1042 1176 1203 1246 1341 1360 1401 1417 1427 1438 2000 2881 2885 2890 2962 2972 2999 3010", "structure_Å": "Ru1 0.00 0.00 1.99; C2 0.21 -3.01 1.96; H3 -0.17 -1.95 2.32; H4 1.23 -3.18 2.35; C5 -0.74 -4.07 2.36; C6 -0.12 -5.20 3.17; H7 0.00 -4.88 4.22; H8 0.87 -5.51 2.79; H9 -0.78 -6.09 3.17; C10 -2.06 -3.63 2.98; H11 -1.88 -3.31 4.03; H12 -2.54 -2.79 2.46; H13 -2.77 -4.47 3.01; Cl14 2.28 0.09 2.57; Cl15 -2.30 -0.06 2.52; Cl16 -0.18 2.34 2.42; Al(s) 0.05 0.31 -0.30; Ru(s) -2.53 0.24 0.16; Ru(s) 0.87 -2.17 0.12; Ru(s) -0.79 -4.58 0.22; Ru(s) 2.57 0.25 0.18; Ru(s) -0.74 2.78 0.09"}}, "run_times": ["a search for a fragment's poses with the learned potential PET-MAD (80 atoms): 612 s on 16 vCPUs (AMD EPYC).", "a search for a step's saddles with the learned potential PET-MAD, 2 runs (80 atoms): 1,098 to 1,637 s each on 16 vCPUs (AMD EPYC).", "rev-vdW-DF2 search for a saddle and its ends in our DFT code, with the learned potential PET-MAD choosing the steps, 3 runs (80 atoms): 429 to 936 s each on 16 vCPUs (AMD EPYC, Intel Xeon).", "rev-vdW-DF2 relaxation of a slab in our DFT code (64 atoms): 22 s on 16 vCPUs (AMD EPYC).", "rev-vdW-DF2 single point on a slab in our DFT code, with a search for lower electronic states, 3 runs (64 to 80 atoms): 40 to 566 s each on 16 vCPUs (Intel Xeon).", "r²SCAN+rVV10 single point on a slab in our DFT code, with a search for lower electronic states, 2 runs (64 to 80 atoms): 60 to 249 s each on 16 vCPUs (AMD EPYC, Intel Xeon).", "optB88-vdW single point on a slab in our DFT code, with a search for lower electronic states, 2 runs (64 to 80 atoms): 39 to 61 s each on 16 vCPUs (AMD EPYC, Intel Xeon).", "RPBE single point on a slab in our DFT code, with a search for lower electronic states, 2 runs (64 to 80 atoms): 22 to 27 s each on 16 vCPUs (AMD EPYC, Intel Xeon).", "searches for saddles and their ends with a learned potential, and not DFT (80 atoms): 49 s on one shared H100.", "rev-vdW-DF2 force constants of an adsorbate by finite differences in our DFT code, 3 runs (80 atoms): 286 to 589 s each on 16 vCPUs (AMD EPYC, Intel Xeon)."]}